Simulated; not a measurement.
{"formula": "BaPt3AuGa", "space_group": "P-6m2", "property": "optical response and colour of a metal", "method": {"name": "r²SCAN", "program": "dft", "known_error": "In our tests on 21 metals, its reflectance near 633 nm missed the measured one by 4 percentage points in the median, but by 19 to 28 in copper, TiN and AuAl₂, and in an earlier test by 38 in VN."}, "notes": ["The spectrum is that of independent particles, without local fields or spin–orbit coupling. The free electrons' damping isn't calculated, but taken as 0.1 eV. The transitions between bands are smeared by 0.1 eV, and their lifetimes, which would smooth peaks and dips, are left out.", "A reflectance is a flat surface's at normal incidence, and the colour is that of its mirror reflection in daylight. They and ε are means over polarisations. The film is free-standing and has that mean ε, and the sunlight is AM1.5G. The sphere is far smaller than the wavelength, and a value for a range is a mean over photon energy.", "The lowest plasmon is taken as the first energy at which ε₁ rises through zero with an ε₂ under 2, or under 5 if that zero is sharp. The strongest peak of energy loss can lie far higher. Over 8 eV ε₁ often grazes zero, so the plasmon can be many eV wide, and another zero could have counted. Its energy hasn't been tested against measurement."], "structure": {"cell": {"a": 5.787, "c": 4.126}, "sites": [["Ba", "1a", 0, 0, 0], ["Pt", "3k", 0.5056, 0.4944, 0.5], ["Au", "1c", "1/3", "2/3", 0], ["Ga", "1e", "2/3", "1/3", 0]], "relaxed_in": "r²SCAN", "starting_structure": "a calculated one from the Open Quantum Materials Database"}, "values": {"unscreened_plasma_energy_of_free_electrons_eV": 4.5, "least_unscreened_plasma_energy_over_polarisations_eV": 3.13, "polarisation_of_plasmon_and_onset": "along c", "lowest_plasmon_eV": 11.61, "interband_onset_eV": null, "reflectance_percent": {"450 nm": 51, "550 nm": 56, "633 nm": 58, "650 nm": 59}, "permittivity_at_633_nm": {"ε1": -4.5, "ε2": 19}, "interband_ε2": {"0.5 eV": 46, "0.75 eV": 40, "1 eV": 24, "1.25 eV": 21, "1.5 eV": 27, "2 eV": 19, "3 eV": 8.8, "5 eV": 6.1}, "plasmonic_quality_−ε1/ε2_at_633_nm": 0.23, "colour_CIELAB": {"L*": 80, "a*": 0, "b*": 5, "C*": 5}, "sunlight_absorbed_by_an_opaque_piece_percent": 41, "daylight_through_a_10_nm_film_percent": 27, "width_of_hyperbolic_range_eV": 0.0, "absorption_of_a_small_sphere_in_water_um2_per_um3": {"400 to 700 nm": 20, "700 to 1350 nm": 4.8}, "mean_interband_ε2_from_800_to_2500_nm": 30}, "ground_state": {"method": "r²SCAN", "program": "dft", "energy_above_hull_meV_per_atom": 26, "magnetic_order": "none"}, "notes_on_the_results": {"notes": ["The free electrons' plasma energy is 4.50 eV (3.1 across c and 6.4 along c). The plasmon is given for light polarised along c, where the crystal conducts best. That polarisation's ε₁ first rises through zero at 4.27 eV, but with an ε₂ of 5.9 that is too damped to count as a plasmon. The lowest zero that is sharp, or has little loss, is the plasmon at 11.61 eV.", "Up to 8 eV, the mean ε₂ of the transitions between bands has a local peak of 27 at 1.5 eV. For light polarised along c, the ε₂ of the transitions between bands is already over 1 at 0.3 eV, the lowest energy that is looked at, so no onset is given. A clear window, in which it stays under 1 just above the plasmon, is looked for only where the plasmon lies under 5 eV.", "At 633 nm, depending on the polarisation, it reflects 56% across c and 63% along c, a contrast of 7 points.", "The absorption of a small sphere of it in water has no strong, clear peak between 0.5 and 5 eV, but rises to 61 μm² per μm³ by 5 eV. The sphere's plasmon needs ε₁ near −3.5 and a small ε₂.", "From 0.54 eV to 1.59 eV, ε₁ is negative for one polarisation and positive for another, and that is the widest of several such stretches. But to count as hyperbolic it has to be larger in size than ε₂ in both, and no such range is 0.05 eV wide. Within that stretch it comes nearest at 1.28 eV, where ε is 12 + 24i across c and −19 + 18i along c."]}, "run_times": {"this_property": ["r²SCAN single point with independent-particle optics (6 atoms, 704 k-points, 55 empty bands, k·p interpolation between the k-points): 36 min on 4 vCPUs (AMD EPYC)."]}}